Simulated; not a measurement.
{"formula": "CsAg2MnBr8", "space_group": "P-1", "property": "band gap", "method": {"name": "HSE06, without phonons or spin–orbit coupling", "program": "dft", "known_error": "In our tests HSE06 left no gap in two magnets that are measured to have one of about 1 eV or more."}, "notes": ["The calculation keeps the crystal's symmetry, so it could miss a gap that needs orbitals or charges to order, or atoms to pair.", "The remaining notes are on the crystal's structure and ground state.", "r²SCAN+U+rVV10 can choose the wrong magnetic order, or give one to a crystal that really has none."], "caution": "The crystal's structure or ground state is in some doubt; see the notes after the results.", "values": {"band_gap_eV": 0.0, "sizes_of_the_largest_moments_within_atomic_spheres_μB": {"Mn": 4.53}}, "structure": {"cell": {"a": 5.408, "b": 7.529, "c": 9.605, "alpha": 85.75, "beta": 75.85, "gamma": 69.27}, "sites": [["Cs", "1a", 0, 0, 0], ["Ag", "2i", 0.1974, 0.3615, 0.3244], ["Mn", "1b", 0, 0, 0.5], ["Br", "2i", 0.295, 0.6922, 0.6479], ["Br", "2i", 0.0431, 0.2756, 0.6418], ["Br", "2i", 0.381, 1.0048, 0.2676], ["Br", "2i", 0.2618, 0.4739, 0.0024]], "relaxed_in": "r²SCAN+U+rVV10 (U = 1.7 eV on Mn)", "starting_structure": "a calculated one from the Alexandria database"}, "ground_state": {"method": "r²SCAN+U+rVV10", "program": "dft", "energy_above_hull_meV_per_atom": 92, "band_gap_eV": 0.0, "magnetic_order": "antiferromagnetic"}, "notes_on_the_results": {"notes": ["The remaining notes are on the crystal's structure and ground state.", "The crystal's relaxation moved far from the starting structure.", "The crystal comes out as a metal with its U, which suits insulators: a U favours moments, and an order of charges or orbitals that would open a gap can be missed."]}, "run_times": {"this_property": ["HSE06 single point with band energies, 2 runs (24 atoms, 12 k-points, bands at 12 k-points, spin-polarised): 2.1 to 2.2 min each on 32 vCPUs (Intel Xeon).", "PBEsol+U single point, 2 runs (24 atoms, 6 k-points, spin-polarised): 13 to 24 s each on 4 vCPUs (Intel Xeon).", "PBEsol+U search for the lowest filling of the orbitals (24 atoms, 6 k-points, spin-polarised, light settings): 36 s on 4 vCPUs (Intel Xeon).", "Together these used 2.4 vCPU-hours."]}}